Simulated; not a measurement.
{"reaction": "Ta(NEt)F3 → Ta(NEt)F2 + F", "what": "Loss of F from (ethylimido)trifluorotantalum as a radical, in the gas", "ligands": {"NEt": "ethylimido"}, "about": "Each species is calculated as one uncharged molecule in vacuum, in its lowest form found, whatever its form in a real solid, liquid or vapour. Molecules are chosen to fill series, and some have never been made.", "series": ["Loss of X from Ta(NEt)X3 as a radical, in the gas", "Loss of F from TaF3Z (Z doubly bound) as a radical, in the gas"], "method": {"program": "The DFT code, in Gaussian basis sets, with all electrons and scalar relativity (X2C).", "structures": "Shapes, conformers and spins were searched with the learned potential OrbMol-v2. The lowest few of each spin were then relaxed in PBE0-D3(BJ), which also gave the harmonic vibrations. That used x2c-TZVPPall on C and H, and the energies' basis on other atoms.", "energies": "Single points on those structures, each with a search for lower electronic states, in x2c-TZVPPall (quadruple zeta from K on) with added diffuse functions, and with no counterpoise correction. Open shells are unrestricted, and so is a singlet where that lowers it. Each species has the spin that is lowest in ωB97M-V, which is the main method. ωB97M(2) is a double hybrid. Its second-order term can fail badly for a partly filled d shell, above all in the first row.", "CCSD(T)": "On restricted Hartree–Fock orbitals, in x2c-TZVPPall, plus MP2's change on going to x2c-QZVPPall with added diffuse functions. Hf to Hg instead have cc-pwCVTZ-PP and cc-pwCVQZ-PP, with core potentials. The valence is correlated, with any shells just under it, and the rest is frozen. It isn't extrapolated to a complete basis.", "thermal_terms": "An ideal gas at 1 bar, of rigid rotors with PBE0-D3(BJ)'s unscaled harmonic vibrations. The entropy of modes under about 100 cm⁻¹ is damped by Grimme's formula. Only one conformer counts, so entropies and free energies of floppy molecules are rough. All the methods share these terms, and the spin–orbit shift.", "charges_and_bond_orders": "Intrinsic charges and spin populations come from the DFT code's own form of intrinsic atomic orbitals, and bond orders are Wiberg–Mayer indices in similar orbitals.", "spin_orbit_coupling": "Its shift is that of self-consistent two-component PBE0, in a triple-zeta basis with spin–orbit core potentials on heavy atoms. A light degenerate radical has its first-order lowering instead, and a free F, Cl or Br atom has its hydride's shift plus that lowering (an atom's from the DFT code's built-in PBE atom)."}, "check_against_measurements": "On 30 measured transition metals' bond enthalpies (nearly all to F, Cl or methyl, and none of them to Zr or Hf), ωB97M-V is off by a mean of 18 kJ/mol (4.8%), and passes the marks that were set beforehand. Its changes between like molecules are 23% off, and 47 of the 49 clear ones have the right sign. The other methods' mean errors are PBE0-D3(BJ) 3.7%, r²SCAN-D4 6.2%, ωB97M(2) 5.3%, CCSD(T) 3.8% on 25. CCSD(T)'s leaves out 1 case with a free Cu atom or opposed spins, withheld by a rule made after this check showed that such values can be far off.", "check_of_the_search": "Of 139 random reactions that were searched again, with 2.5 times the effort and other random starts, 0 of 263 species and 2 of 32 saddles came out over 4 kJ/mol lower. The largest fall in a barrier was 41 kJ/mol (13%). The reaction enthalpies moved by a mean of 0.1 kJ/mol (0.04%). That leaves out 1 whose repeat hadn't ended.", "products_less_reactants": {"enthalpy_at_298_K_kJ_per_mol": {"ωB97M-V": 621.2, "PBE0-D3(BJ)": 610.7, "r²SCAN-D4": 625.6, "ωB97M(2)": 619.5, "CCSD(T)": 623.9}, "agreement": "The 5 values agree on its sign. They span 15 kJ/mol, or 2% of ωB97M-V's.", "its_parts_kJ_per_mol": {"ωB97M-V electronic energy": 627.6, "spin–orbit shift": -2.4, "PBE0-D3(BJ) zero-point energy": -8.0, "heating to 298 K": 4.0}, "PBE0-D3(BJ)_entropy_at_298_K_J_per_mol_K": 148, "ωB97M-V_Gibbs_energy_at_1_bar_kJ_per_mol": {"298 K": 577, "500 K": 548, "700 K": 519}, "D3(BJ)_dispersion's_part_of_PBE0's_value_kJ_per_mol": 2.5}, "the_broken_bond_in_PBE0-D3(BJ)": {"ligand": "F", "distances_Å": {"Ta–F": 1.872}, "bond_order": 0.78, "relaxed_force_constant_N_per_m": 447, "ligand's_intrinsic_charge_e": -0.5, "ligand's_Bader_charge_e": -0.69, "electronic_energy_to_part_the_unrelaxed_fragments_kJ_per_mol": 643, "their_relaxation_afterwards_kJ_per_mol": {"the rest": -26, "the ligand": 0}}, "ceilings_on_the_rate": {"method": "A rough ceiling, as no path was searched: the equilibrium constant, times the rate at which the two products would rejoin if every collision of hard spheres 5 Å across did so, and at most kT/h. A barrier to rejoining, a change of spin or the need to line up makes the real rate lower, perhaps by powers of ten. It's the forward rate alone, in the high-pressure limit, so a small molecule at a reactor's pressure can be far slower, and a surface far faster. The rates aren't checked against measurements, and an error of 10 kJ/mol changes one 8-fold at 300 °C. The methods share their entropies, whose error can be tenfold too, and isn't in the spread.", "200 °C": {"log10_of_the_rate_per_s": {"ωB97M-V": -51.0, "PBE0-D3(BJ)": -49.8, "r²SCAN-D4": -51.4, "ωB97M(2)": -50.8, "CCSD(T)": -51.2}, "spread_across_methods_in_powers_of_ten": 1.7, "in_ωB97M-V": {"set_by": "the products' parting", "ΔH_kJ_per_mol": 622, "log10_of_the_prefactor_of_exp(−ΔH/RT)_per_s": 17.7}}, "300 °C": {"log10_of_the_rate_per_s": {"ωB97M-V": -39.0, "PBE0-D3(BJ)": -38.1, "r²SCAN-D4": -39.4, "ωB97M(2)": -38.9, "CCSD(T)": -39.3}, "spread_across_methods_in_powers_of_ten": 1.4, "in_ωB97M-V": {"set_by": "the products' parting", "ΔH_kJ_per_mol": 622, "log10_of_the_prefactor_of_exp(−ΔH/RT)_per_s": 17.6}}, "400 °C": {"log10_of_the_rate_per_s": {"ωB97M-V": -30.7, "PBE0-D3(BJ)": -29.9, "r²SCAN-D4": -31.0, "ωB97M(2)": -30.5, "CCSD(T)": -30.9}, "spread_across_methods_in_powers_of_ten": 1.2, "in_ωB97M-V": {"set_by": "the products' parting", "ΔH_kJ_per_mol": 622, "log10_of_the_prefactor_of_exp(−ΔH/RT)_per_s": 17.6}}}, "species": [{"species": "Ta(NEt)F3", "name": "(ethylimido)trifluorotantalum", "formula": "C2H5F3NTa", "spin": "singlet", "starts_relaxed": {"by the learned potential": 24, "by DFT, until clearly higher": 2}, "in_PBE0-D3(BJ)": {"bonds_to_the_centre": [{"ligand": "NEt", "count": 1, "distances_Å": {"Ta–N": 1.745}, "bond_order": 2.09, "relaxed_force_constant_N_per_m": 839, "ligand's_intrinsic_charge_e": -0.37}, {"ligand": "F", "count": 3, "distances_Å": {"Ta–F": 1.872}, "bond_order": 0.78, "relaxed_force_constant_N_per_m": 447, "ligand's_intrinsic_charge_e": -0.5}], "angles_degrees": {"F–Ta–F": [111], "F–Ta–N": [108]}, "centre's_charge_e": {"intrinsic": 1.86, "Bader": 2.85}, "dipole_moment_D": 1.35, "highest_filled_level_eV": -7.79, "orbital_gap_eV": 6.96, "zero_point_energy_kJ_per_mol": 203.2, "entropy_at_298_K_J_per_mol_K": 409, "strongest_harmonic_infrared_bands_[cm⁻¹,km/mol]": [[675, 397], [1359, 64], [1391, 140], [1406, 69], [3135, 49]], "atoms_Å": "Ta 0.000 0.000 0.000; C 1.014 -2.513 -2.923; C -0.160 -1.563 -2.752; N -0.102 -0.853 -1.519; H 1.029 -3.255 -2.123; H 0.942 -3.036 -3.878; H 1.958 -1.967 -2.898; H -1.101 -2.122 -2.798; H -0.181 -0.843 -3.577; F 1.637 -0.433 0.798; F -0.105 1.833 -0.364; F -1.435 -0.555 1.067"}}, {"species": "Ta(NEt)F2", "name": "(ethylimido)difluorotantalum", "formula": "C2H5F2NTa", "spin": "doublet", "⟨S²⟩_in_ωB97M-V": 0.754, "starts_relaxed": {"by the learned potential": 32, "by DFT, until clearly higher": 2}, "in_PBE0-D3(BJ)": {"bonds_to_the_centre": [{"ligand": "NEt", "count": 1, "distances_Å": {"Ta–N": 1.751}, "bond_order": 2.11, "relaxed_force_constant_N_per_m": 797, "ligand's_intrinsic_charge_e": -0.38}, {"ligand": "F", "count": 2, "distances_Å": {"Ta–F": 1.883}, "bond_order": 0.77, "relaxed_force_constant_N_per_m": 423, "ligand's_intrinsic_charge_e": -0.51}], "angles_degrees": {"F–Ta–F": [131], "F–Ta–N": [114, 115]}, "centre's_charge_e": {"intrinsic": 1.41, "Bader": 2.25}, "centre's_intrinsic_spin_population": 1.1, "dipole_moment_D": 0.9, "highest_filled_level_eV": -6.48, "orbital_gap_eV": 3.83, "zero_point_energy_kJ_per_mol": 195.2, "entropy_at_298_K_J_per_mol_K": 398, "strongest_harmonic_infrared_bands_[cm⁻¹,km/mol]": [[660, 263], [1377, 217], [3019, 38], [3050, 34], [3131, 50]], "atoms_Å": "Ta 0.000 0.000 0.000; C 1.927 -3.211 -1.400; C 2.212 -1.721 -1.486; N 1.233 -0.928 -0.827; H 0.963 -3.443 -1.856; H 1.895 -3.536 -0.359; H 2.700 -3.782 -1.917; H 2.270 -1.410 -2.536; H 3.194 -1.502 -1.051; F 0.271 1.862 -0.050; F -1.366 -1.034 0.780"}}, {"species": "F", "name": "fluorine atom", "formula": "F", "smiles": "[F]", "spin": "doublet", "⟨S²⟩_in_ωB97M-V": 0.752}], "run_times": ["search over shapes, conformers and spins, with the learned potential OrbMol-v2, 2 runs (11 to 12 atoms): 41 to 53 s each on 4 vCPUs (AMD EPYC, Intel Xeon).", "PBE0-D3(BJ) relaxations and vibrations, in the DFT code, 2 runs (11 to 12 atoms): 384 to 421 s each on 8 vCPUs (AMD EPYC).", "single points in four functionals, with PBE0's charges and bond orders, in the DFT code, 2 runs (11 to 12 atoms): 145 to 182 s each on 8 vCPUs (AMD EPYC).", "PBE0-D3(BJ) relaxations and vibrations, in the DFT code (1 atoms): 4 s on 4 vCPUs (AMD EPYC).", "single points in four functionals, with PBE0's charges and bond orders, in the DFT code (1 atoms): 3 s on 4 vCPUs (AMD EPYC).", "PBE0 single points without and with spin–orbit coupling, in the DFT code, 3 runs (2 to 12 atoms): 3 to 73 s each on 4 vCPUs (AMD EPYC).", "CCSD(T) in a triple-zeta basis, and MP2 in a quadruple-zeta one, in the DFT code, 2 runs (11 to 12 atoms): 287 to 952 s each on 16 vCPUs (AMD EPYC).", "CCSD(T) in a triple-zeta basis, and MP2 in a quadruple-zeta one, in the DFT code (1 atoms): 4 s on 4 vCPUs (AMD EPYC).", "PBE0-D3(BJ) single points of the two unrelaxed fragments, in the DFT code (11 atoms): 26 s on 4 vCPUs (AMD EPYC)."]}